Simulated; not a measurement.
{"property": "adsorption energy", "adsorbate": "SiH2(NHtBu)2", "adsorbate_name": "bis(tert-butylamino)silane", "adsorbate_formula": "C8H22N2Si", "surface": "bare bixbyite In₂O₃(111)", "series": ["Adsorption of the disubstituted silanes, SiH2X2, on bare bixbyite In₂O₃(111), changing the group X", "Adsorption of SiH2(NHtBu)2 on bare oxides, changing the oxide", "Adsorption of SiH2(NHtBu)2 on bixbyite In₂O₃(111), changing how the surface is ended"], "definition": "The energy of the slab with one adsorbate, less those of the relaxed clean slab and the free adsorbate, so that a negative one means binding. It has no zero-point, thermal or spin–orbit term.", "method": "Plane-wave PAW DFT, with a dipole correction and Gaussian smearing of 0.01 eV, extrapolated to none. r²SCAN+rVV10 relaxed the slabs at a cutoff of 570 eV with the Γ point. rev-vdW-DF2, RPBE-D3, HSE06-D3 and ωB97M-V are self-consistent single points on those structures, at 510 eV (570 for ωB97M-V). D3 is the dftd3 library's, with zero damping for RPBE and Becke–Johnson damping for HSE06. The free adsorbate is in a box, at Γ, relaxed from a conformer that the learned potential OrbMol chose. The DFT code's cutoffs are the middle of a smooth edge, and its single points have its search for lower electronic states. The slab's runs have no spin, and that with the adsorbate was tested for a magnetic state.", "slab": "The slab was cut from the bulk crystal, with 3 trilayers, of which the lowest is held. Its back is bare and relaxed. Its cell has 72 O and 48 In, and one adsorbate on one side, which is 0.56 per nm².", "search": "The learned potential PET-MAD with D3 and another learned potential proposed poses from 240 starts and 48 further moves. DFT took a few steps in 13 trials, and went on to relax 6. The search was for the whole molecule, and didn't look for its reactions, whose products may lie much lower. Starts were put in contact, so a barrier may lie between the gas and a structure here.", "known_errors": "Against 25 measured energies of small molecules on bare MgO, TiO₂ and ZnO, r²SCAN+rVV10 passed our check. It missed them by 0.12 eV on average (20% of their mean), always binding too strongly, and changes between like cases by 0.08 eV (23%). The other methods' errors in the energies were 9% in rev-vdW-DF2, 17% in RPBE-D3, 24% in HSE06-D3 and 19% in ωB97M-V. None of those adsorbates had Si, so this case counts as unchecked. In 76 adsorptions of molecules on silicon and, less often, its oxide and nitride, mostly weak ones, the mean differences from our values corrected to CCSD(T) were 8% (0.05 eV) for r²SCAN+rVV10, 10% for rev-vdW-DF2, 12% for ωB97M-V, 15% for RPBE-D3 and 17% for HSE06-D3. In 70 random cases, two searches that were at least as thorough as this one differed by over 0.05 eV in five (by up to 1.2 eV, or about 50%), and in a sixth only one of them found a minimum with the molecule whole. So a lower structure is missed in a few per cent or more. In 25 cases, 1.3 to 2 times the area moved the energy by 0.02 eV on average (1%), and 0.19 at most. In 27 cases on nine crystalline faces, a slab half as thick again moved it by 0.01 eV on average (1%) and 0.08 at most, but on rutile TiO₂(110) the thickness moved it by up to 0.3 eV (12%).", "doubts": ["Some of these results are doubtful; see the notes after them."], "adsorption_energy_eV": {"r²SCAN+rVV10": -2.07, "rev-vdW-DF2": -1.58, "RPBE-D3": -1.45, "HSE06-D3": -2.2, "ωB97M-V": -2.13}, "agreement": "The 5 functionals agree on the sign. They span 0.75 eV, or 36% of r²SCAN+rVV10's value.", "lower_product_from_another_start": {"about": "So in r²SCAN+rVV10 the whole adsorbate is at best metastable. The barrier to this wasn't calculated and may be high, and other products may lie lower.", "mesh": "This state may have a partly filled band, so it and the clean slab also had single points with a Γ-centred 3×3 mesh. Those raise its energy in r²SCAN+rVV10 by 0.87 eV (17% of the first value), and give the values here. A rise from filling a band belongs to this coverage, and would be smaller for a more dilute adsorbate.", "binding": "It is split into C8H21N2Si (bonded to the surface's In and O) and H (bonded to the surface's O). Within the adsorbate 1 Si–H and 1 N–H bonds opened and 1 N–H bond formed.", "energy_from_the_same_zero_eV": {"r²SCAN+rVV10": -4.15, "rev-vdW-DF2": -4.14, "RPBE-D3": -3.77, "HSE06-D3": null, "ωB97M-V": null}, "why_null": {"HSE06-D3": "It was run only on the first mesh, which is too coarse for this state.", "ωB97M-V": "This state may have a partly filled band, which a hybrid with full exchange at long range doesn't suit."}, "the_same_on_the_first_mesh_which_is_too_coarse_eV": {"r²SCAN+rVV10": -5.02, "rev-vdW-DF2": -5.02, "RPBE-D3": -4.64, "HSE06-D3": -5.0, "ωB97M-V": null}}, "log10_of_the_desorption_rate_per_s": {"about": "Only an estimate, which takes the binding energy for the barrier. Its prefactor of 1e16 per second is assumed, and could be off by two or three powers of ten. Each 0.1 eV of error in the energy is about another, and r²SCAN+rVV10 mostly binds too strongly, so the true rate is probably higher, and may lie outside the range. A reaction may come first.", "150 °C": {"r²SCAN+rVV10": -9, "range_over_the_functionals": [-10, -1]}, "300 °C": {"r²SCAN+rVV10": -2, "range_over_the_functionals": [-3, 3]}}, "in_r²SCAN+rVV10": {"geometry": {"about": "A bond here is a distance within 0.4 Å of the sum of two covalent radii, or 0.3 Å with H.", "binding": "Its Si is bonded to 1 O of the surface; 2 of its N are each bonded to 1 In of the surface. It donates 1 hydrogen bond.", "bonds_to_the_surface": {"adsorbate Si (which had bonds to 2 H and 2 N) to surface O (which had bonds to 3 In)": {"ang": [1.73], "bond_index_ICOBI": [0.65]}, "adsorbate N (which had bonds to 1 C, 1 H and 1 Si) to surface In (which had bonds to 5 O)": {"ang": [2.24, 2.36], "bond_index_ICOBI": [0.47, 0.41]}}, "hydrogen_bonds_ang": [{"adsorbate N–H···O": 2.28}], "height_of_its_lowest_N_over_the_outermost_O_ang": 0.96, "its_most_changed_bonds_free_and_adsorbed_ang": {"Si–N": [[1.72, 1.956], [1.712, 1.893]], "C–N": [[1.468, 1.497], [1.469, 1.498]], "Si–H": [[1.484, 1.508], [1.489, 1.477]]}, "largest_move_in_the_slab_but_for_H_ang": {"In": 0.23}, "shortest_distance_to_its_periodic_images_ang": 5.67}, "parts_of_the_energy_eV": {"straining_the_slab": 0.88, "straining_the_adsorbate": 3.75, "between_its_periodic_images_without_the_slab": -0.01, "joining_the_two_in_those_shapes": -6.69}, "rVV10's_term_within_the_whole_eV": -0.86, "bader_charges_e": {"net_on_the_adsorbate's_atoms": 0.32, "at_its_closest_bonds_before_and_after": {"adsorbate Si (which had bonds to 2 H and 2 N)": [3.03, 3.04], "surface O (which had bonds to 3 In)": [-1.23, -1.48], "adsorbate N (which had bonds to 1 C, 1 H and 1 Si)": [-1.55, -1.36], "surface In (which had bonds to 5 O)": [1.9, 1.92]}}, "dipole_of_the_free_adsorbate_debye": 1.26, "shift_of_the_vacuum_level_on_adsorption_eV": -0.52, "other_relaxed_structures_on_the_first_mesh": [{"binding": "Its Si is bonded to 1 O of the surface; 1 of its N is bonded to 1 In of the surface; 1 of its H is bonded to 1 In of the surface.", "closest_bonds": ["adsorbate Si (which had bonds to 2 H and 2 N) to surface O (which had bonds to 3 In), 1.72 Å", "adsorbate N (which had bonds to 1 C, 1 H and 1 Si) to surface In (which had bonds to 5 O), 2.32 Å"], "energy_from_the_same_zero_eV": -2.03}, {"binding": "Its N is near enough to the surface's In for a long or partial bond. It donates 1 hydrogen bond.", "closest_bonds": ["adsorbate N (which had bonds to 1 C, 1 H and 1 Si) to surface In (which had bonds to 5 O), 2.55 Å"], "energy_from_the_same_zero_eV": -1.79}], "structure": {"about": "In Å, from the slab's nearest atom, with z along the outward normal.", "cell_ang": [[14.324, 0.0, 0.0], [-7.162, 12.405, 0.0], [0.0, 0.0, 32.0]], "adsorbate": ["Si 0.31 0.66 1.57", "H 0.87 2.01 1.93", "H -0.03 -0.30 2.64", "C 4.37 -0.43 2.04", "C 3.17 0.48 2.30", "C 3.61 1.94 2.24", "C 2.64 0.17 3.71", "N 2.12 0.19 1.27", "H 5.18 -0.23 2.75", "H 4.09 -1.48 2.13", "H 4.77 -0.26 1.03", "H 2.78 2.62 2.45", "H 4.39 2.12 2.97", "H 4.01 2.19 1.26", "H 3.43 0.30 4.44", "H 2.27 -0.86 3.77", "H 1.82 0.84 3.97", "H 2.15 -0.83 1.11", "C -2.94 0.20 2.86", "C -2.32 1.58 2.68", "C -1.53 1.96 3.95", "C -3.41 2.63 2.48", "N -1.39 1.61 1.51", "H -3.53 -0.06 1.98", "H -2.17 -0.56 3.00", "H -3.58 0.20 3.74", "H -0.75 1.23 4.17", "H -1.05 2.94 3.83", "H -2.20 2.02 4.80", "H -4.04 2.40 1.63", "H -2.98 3.63 2.33", "H -4.06 2.69 3.36", "H -1.07 2.58 1.47"], "nearest_atoms_of_the_slab": ["O 0.00 0.00 0.00", "In -1.74 1.18 -0.67", "O -3.48 -0.05 -0.28", "O 2.06 -2.96 0.31", "In 1.83 1.03 -0.92", "O -5.46 3.33 -0.08", "O 5.22 -0.78 -1.36", "O 3.65 1.99 -1.22", "O 5.82 3.26 -0.22", "In 5.72 1.27 -0.86", "In -5.05 1.34 -0.62", "O 2.29 -0.99 -1.57", "O 0.18 2.54 -1.02", "In 3.80 -2.27 -0.71", "In 0.47 -2.06 -0.85", "O 7.49 0.28 -0.17", "In 4.12 4.13 -1.07", "O -3.22 2.54 -1.36", "In -3.73 4.49 -0.67", "O 5.65 -3.18 -0.08", "In 7.15 -1.80 -0.59", "In -3.40 -2.13 -0.60", "O -3.47 6.34 0.30", "In 0.26 4.62 -1.02", "O -1.43 -2.70 -0.12"]}}, "orbital_levels_from_the_vacuum_eV": {"about": "A thin slab's edges differ from a thick crystal's, and may be those of either face. An empty level within 1.2 eV of the vacuum is left out.", "r²SCAN+rVV10": {"clean_slab_over_the_whole_zone": {"highest_filled": -6.5, "lowest_empty": -5.09}, "free_adsorbate": {"highest_filled": -5.37}, "with_the_adsorbate_on_the_mesh": {"highest_filled": -5.89, "lowest_empty": -4.48, "shares_of_those_on_the_adsorbate": [0.77, 0.04]}}, "HSE06": {"clean_slab_over_the_whole_zone": {"highest_filled": -7.18, "lowest_empty": -4.79}, "free_adsorbate": {"highest_filled": -6.06}, "with_the_adsorbate_on_the_mesh": {"highest_filled": -6.44, "lowest_empty": -4.26, "shares_of_those_on_the_adsorbate": [0.82, 0.03]}}}, "notes_on_the_results": {"doubts": ["In the product from another start the highest filled level lies on the slab, and in HSE06 is 1.9 eV above that of the clean one, when both are counted from the vacuum on the slab's far side. That is close to the clean one's gap on the relaxations' mesh (2.4 eV), given that a transfer of charge also shifts the bands. So electrons have probably gone into the slab's conduction band. That energy may then depend more than usual on the coverage and the functional, and a self-trapped state, which could be lower, wasn't searched for."]}, "runs_below": "They are those on the slab with its adsorbate, and any that ran out of memory. The references' had like inputs, and are left out with their warnings. The first steps were stopped after six on purpose, which the DFT code can call a failure.", "run_times": ["relaxations with a learned potential, and not DFT (153 atoms): 44 s on one shared H100.", "search for poses with the learned potential PET-MAD-S 1.6.0 and D3 (153 atoms): 1,773 s on 16 vCPUs (AMD EPYC).", "r²SCAN+rVV10 first steps from several poses in the DFT code, 4 runs (153 atoms): 369 to 804 s each on 8 vCPUs (AMD EPYC, Intel Xeon).", "r²SCAN+rVV10 relaxation, 6 runs (153 atoms): 60 to 1,496 s each on 8 vCPUs (AMD EPYC, Intel Xeon).", "r²SCAN+rVV10 single point, 5 runs (153 atoms): 96 to 328 s each on 16 vCPUs (AMD EPYC, Intel Xeon).", "rev-vdW-DF2 and RPBE single points, 2 runs (153 atoms): 65 to 97 s each on 8 vCPUs (AMD EPYC).", "HSE06 single point, 2 runs (153 atoms): 812 to 1,198 s each on 8 vCPUs (AMD EPYC, Intel Xeon).", "run in the DFT code that needed more memory, 2 runs: 424 to 465 s each on 8 vCPUs (AMD EPYC, Intel Xeon).", "ωB97M-V single point, 2 runs (153 atoms): 933 to 1,596 s each on 16 vCPUs (AMD EPYC, Intel Xeon).", "rev-vdW-DF2 single point (153 atoms): 214 s on 16 vCPUs (Intel Xeon).", "RPBE single point (153 atoms): 341 s on 16 vCPUs (Intel Xeon)."]}